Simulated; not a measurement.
{"formula": "TbBS3", "space_group": "Pna2_1", "property": "piezoelectric response", "method": {"name": "r²SCAN, from the Berry phases and stresses of strained cells, the Born charges and the vibrations at Γ, at 0 K", "program": "our DFT code", "known_error": "In our tests of r²SCAN on three crystals like wurtzite, d₃₃ was 2 to 20% from the measured one, and a soft crystal's coefficients, or those whose electrons' and atoms' parts largely cancel, can be much further off; none of those tests used our PAW files with 4f in the core."}, "notes": ["The coefficients are the independent ones of one domain, in Voigt's notation, with x along a and y in the plane of a and b. e is for a held strain, and d for a free crystal. Both change sign in the inverted crystal.", "The remaining notes are on the crystal's structure and ground state.", "Tb is calculated as trivalent, with its 4f electrons held in the core, so their moment and levels are left out. Its PAW file is pslibrary's, regenerated with an added f projector that was set by agreement with VASP.", "The gap in r²SCAN is usually too narrow, but the 4f levels that are left out, above all Pr's and Tb's, can really lie inside a wide gap, and make the real one narrower still."], "structure": {"cell": {"a": 7.192, "b": 6.145, "c": 8.729}, "sites": [["Tb", "4a", 0.1213, 0.0535, 0], ["B", "4a", 0.1419, 0.6022, 0.1679], ["S", "4a", 0.0088, 0.373, 0.5041], ["S", "4a", 0.1746, 0.8274, 0.3014], ["S", "4a", 0.2079, 0.8656, 0.6955]], "relaxed_in": "r²SCAN", "starting_structure": "a measured one from the Crystallography Open Database"}, "values": {"largest_longitudinal_e_C_per_m2": 0.32, "largest_longitudinal_d_pC_per_N": 3.0, "largest_shear_d_pC_per_N": 7.4, "size_of_hydrostatic_d_pC_per_N": 2.7, "largest_longitudinal_g_mV_m_per_N": 26.3, "largest_thickness_coupling_k2_percent": 0.8, "largest_shear_thickness_coupling_k2_percent": 2.0, "largest_clamped_film_e31f_C_per_m2": 0.25, "largest_harvesting_figure_GPa": 0.57, "e_C_per_m2": {"e15": -0.31, "e24": -0.14, "e31": -0.16, "e32": -0.2, "e33": -0.11}, "d_pC_per_N": {"d15": -7.4, "d24": -3.4, "d31": -0.4, "d32": -2.6, "d33": 0.3}, "elastic_constants_GPa": {"C11": 96.9, "C12": 50.0, "C13": 49.3, "C22": 74.5, "C23": 45.5, "C33": 103, "C44": 42.9, "C55": 41.6, "C66": 38.0}}, "ground_state": {"method": "r²SCAN", "program": "our DFT code", "energy_above_hull_meV_per_atom": 15, "magnetic_order_without_4f_moments": "none"}, "notes_on_the_results": {"notes": ["The longitudinal e is largest in size along (x, y, z) = (0.78, 0.00, 0.62), at −0.32 C/m². Of that, +0.20 comes from the electrons with the atoms held, and −0.52 from the atoms' shifts.", "A plate's most nearly longitudinal thickness vibration has a coupling k² of up to 0.8%, with the plate's normal along (x, y, z) = (0.82, 0.00, 0.58). Along it, the static permittivity with the cell held is 12.5, and the stiffness against stretching is 113 GPa. A shear thickness vibration's k² is up to 2.0%, with the normal along a. Its motion is along (x, y, z) = (0.00, 0.00, 1.00), with an e of 0.31 C/m² in size and a stiffness at zero field of 41.6 GPa. The static permittivity along that normal is 12.5.", "In a film that its substrate holds in the plane, the transverse coefficient e₃₁,f, which is the charge on its faces for a stretch in the plane, is up to 0.25 C/m² in size, with the film's normal along (x, y, z) = (0.82, 0.00, 0.57). With that normal, e₃₁,f is +0.25 C/m² for a stretch along (x, y, z) = (−0.57, 0.00, 0.82), against +0.01 for one across that. Of the +0.25, −0.01 comes from the electrons with the atoms held, and +0.26 from the atoms' shifts, to which the vibration at 135 cm⁻¹ (61% S and 32% Tb, by kinetic energy) gives +0.29. The harvesting figure e₃₁,f²/ε is up to 0.57 GPa, with the normal along (x, y, z) = (0.82, 0.00, 0.57), where the film's relative permittivity is 12.6.", "In size, the largest longitudinal d is 3.0 pC/N, along (x, y, z) = (0.82, 0.00, 0.57). The largest voltage coefficient g of a plate with electrodes on its faces, which is d over the free crystal's permittivity, both along its normal, is 26.3 mV m/N, along (x, y, z) = (0.82, 0.00, 0.57). The largest shear coefficient of any cut is 7.4 pC/N in size, with the field along a, and the shear in a plane that contains the field. The hydrostatic coefficient, which is the polarisation that an equal pressure on all sides gives, is 2.7 pC/N in size. For a field along the polar axis, in whichever sense gives the larger result, the least of the three principal strain coefficients is −0.3 pC/N. That is no further from zero than its error of 0.8 pC/N, so its sign isn't settled."]}, "run_times": {"this_property": ["Our DFT code, r²SCAN DFPT Γ-point phonons, permittivity and Born charges with their ground state (20 atoms, 54 k-points, 360-point k-mesh for the field's response in a reduced basis): 12 min on 16 vCPUs (AMD EPYC).", "Our DFT code, r²SCAN single point with Berry-phase polarisation, 7 runs (20 atoms, 48 k-points): 23 to 25 s each on 4 vCPUs (AMD EPYC), summing to 2.8 min.", "Together these used 3.3 vCPU-hours."]}}